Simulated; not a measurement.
{"formula": "HfNBr", "space_group": "Pmmn", "property": "effective masses", "method": {"name": "r²SCAN+rVV10 without spin–orbit coupling or phonons, as the bare bands' conductivity masses, averaged over each edge's carriers at 300 K", "program": "The DFT code and BoltzTraP2 26.3.1", "known_error": "In our tests against HSE06 with spin–orbit coupling, r²SCAN's mean masses were 8% off for the electrons of 12 semiconductors and 13% off for the holes of nine, which were mostly too light."}, "notes": ["The layers lie in the ab plane.", "A carrier's mass is the harmonic mean over directions.", "The distance to the next band is the least at one k-point, among the states within 0.1 eV of the edge.", "Values are capped at 50 mₑ. A heavier mass is only rough, and the interpolation's noise can make it far too light.", "The remaining notes are on the crystal's structure and ground state.", "A real form can lie above another if it is made at high pressure or temperature. DFT can also misrank two forms, as r²SCAN puts rutile above anatase, and hcp Co above bcc.", "The gap in r²SCAN+rVV10 is typically 20 to 30% too narrow, by our tests."], "values": {"electron_mass_mₑ": 0.53, "electron_masses_by_direction_mₑ": {"along b": 0.32, "along a": 0.39, "along c": "over 50"}, "electron_mass_within_layers_mₑ": 0.35, "electron_density_of_states_mass_mₑ": 1.4, "effective_density_of_conduction_states_at_300_K_per_cm3": 4.3e+19, "conduction_bottom_at": "Γ", "distance_to_the_next_conduction_band_eV": 1.02, "hole_mass_mₑ": 0.64, "hole_masses_by_direction_mₑ": {"along a": 0.36, "along b": 0.53, "along c": "over 50"}, "hole_mass_within_layers_mₑ": 0.43, "hole_density_of_states_mass_mₑ": 1.3, "effective_density_of_valence_states_at_300_K_per_cm3": 3.8e+19, "valence_top_at": "Γ", "distance_to_the_next_valence_band_eV": 0.64}, "structure": {"origin_choice": 2, "cell": {"a": 3.558, "b": 4.099, "c": 8.638}, "sites": [["Hf", "2a", 0.25, 0.25, 0.0998], ["N", "2b", 0.25, 0.75, 0.0354], ["Br", "2b", 0.25, 0.75, 0.6605]], "relaxed_in": "r²SCAN+rVV10", "starting_structure": "a measured one from the Crystallography Open Database"}, "ground_state": {"method": "r²SCAN+rVV10", "program": "dft", "energy_above_hull_meV_per_atom": 22, "magnetic_order": "none"}, "notes_on_the_results": {"notes": ["Electrons, whose edge lies at Γ: 0.32 mₑ along b, 0.39 along a and 26000 along c, with a harmonic mean of 0.53. Within the layers the mass runs from 0.32 mₑ along b to 0.39 along a, with a harmonic mean of 0.35. Their density-of-states mass, with all bands and valleys, is 1.42 mₑ. At the edge's own wavevector, the next band lies 1.11 eV higher. Among the states within 0.1 eV of the edge, that vertical distance falls to about 1.02 eV.", "Holes, whose edge lies at Γ: 0.36 mₑ along a, 0.53 along b and 57 along c, with a harmonic mean of 0.64. Within the layers the mass runs from 0.36 mₑ along a to 0.53 along b, with a harmonic mean of 0.43. Their density-of-states mass, with all bands and valleys, is 1.32 mₑ. At the edge's own wavevector, the next band lies 0.64 eV lower. Among the states within 0.1 eV of the edge, that vertical distance is no smaller.", "The remaining notes are on the crystal's structure and ground state.", "The crystal lies 22 meV per atom above another structure of this formula, one from the Materials Project in space group R-3m."]}, "run_times": {"this_property": ["r²SCAN+rVV10 single point with band energies, 5 runs (6 atoms, 80 k-points): from 7 s (bands at 146 k-points) to 10 s (bands at 177 k-points) on 4 vCPUs (AMD EPYC), summing to 43 s.", "r²SCAN+rVV10 single point with band energies, 2 runs (6 atoms, 80 k-points, bands at 320 k-points): 6 to 7 s each on 16 vCPUs (AMD EPYC).", "BoltzTraP2, band interpolation and Boltzmann transport (6 atoms, 2 bands, 552 irreducible k-points): 34 s on 4 vCPUs (AMD EPYC).", "Together these used 8.6 vCPU-minutes."]}}